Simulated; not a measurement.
{"formula": "VFeIr2", "space_group": "P4/mmm", "property": "Bader charges", "method": {"name": "r²SCAN, with Bader's analysis of the density", "program": "our DFT code", "known_error": "In our tests on over 100 crystals, our DFT code's and VASP's mean charges of an element differed by 0.01 e in the median, and by about 0.3 e at most, in perchlorates, where our DFT code's match a calculation with all the electrons."}, "notes": ["A Bader charge is not an oxidation state: in a salt it's usually smaller, and in an alloy it also counts how the atoms share the space.", "Our own script averages the atoms' charges, and gives any maximum of the density on a bond between two like atoms of a non-metal or metalloid to those atoms.", "Electrons between the atoms, as in an electride, count as an atom's unless the density has a maximum there.", "The values leave out spin–orbit coupling.", "The remaining notes are on the crystal's structure and ground state.", "r²SCAN puts the magnetic metals Cr, Fe and Co too low in energy beside many of their compounds, so one that has been made can seem unstable, most of all where that element is among its competing phases.", "r²SCAN can give a metal moments that are too large, or that the real one lacks, and can choose the wrong order."], "caution": "The crystal's structure or ground state is in some doubt; see the notes after the results.", "values": {"mean_charges_e": {"V": 1.29, "Fe": 0.54, "Ir": -0.91}, "mean_basin_volumes_Å3": {"V": 8.8, "Fe": 10.0, "Ir": 17.3}}, "structure": {"cell": {"a": 3.836, "c": 3.637}, "sites": [["V", "1a", 0, 0, 0], ["Fe", "1c", 0.5, 0.5, 0], ["Ir", "2e", 0, 0.5, 0.5]], "relaxed_in": "r²SCAN", "starting_structure": "a calculated one from the Alexandria database"}, "ground_state": {"method": "r²SCAN", "program": "our DFT code", "energy_above_hull_meV_per_atom": 42, "magnetic_order": "ferrimagnetic", "kind_of_order_is_decided_in_this_method": false}, "notes_on_the_results": {"notes": ["The remaining notes are on the crystal's structure and ground state.", "The magnetic order is undecided, since the lowest states are too close to rank with confidence."]}, "run_times": {"this_property": ["Our DFT code, r²SCAN single point with Bader charges (4 atoms, 3,920 k-points, spin-polarised): 83 s on 4 vCPUs (AMD EPYC)."]}}